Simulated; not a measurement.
{"formula": "BaSrSi", "space_group": "F-43m", "property": "relaxed structure and formation energy", "method": {"name": "r²SCAN", "program": "dft", "known_error": "On alloys and other crystals with few anions or none in our tests, it missed measured formation enthalpies by 0.05 eV per atom and volumes by 1.5% on average. Its competing phases and elements may have used any of our builds. Put on one zero, their energies agreed within 0.13 meV per atom in nine of ten, but about one magnetic run in fifty ended in another state."}, "notes": ["A learned potential took the relaxation's first steps, and DFT finished it. No distortion of lower symmetry was looked for, except any that an order of spins or orbitals brings, so the crystal may be unstable against one.", "The hull is built from a list of measured and predicted phases of these elements, in the same method. Most of those were relaxed by a learned potential and then loosely by DFT, which in a few left the potential's cell as it was.", "The formation energy is relative to bcc Ba, fcc Sr (ferromagnetic in r²SCAN, unlike the real metal; the moments lower that metal by about 8 meV per Sr atom) and diamond Si."], "caution": "Some of these results are doubtful; see the notes after them.", "values": {"formation_energy_eV_per_atom": -0.421, "energy_above_hull_meV_per_atom": 54, "cohesive_energy_eV_per_atom": 3.25, "band_gap_eV": 0.36, "gap_is_direct": true, "least_direct_gap_eV": 0.36, "density_g_per_cm3": 3.49, "volume_Å3_per_atom": 40.14, "magnetic_order": "none", "dimensions_of_bonding": 3, "is_polar": false, "nearest_neighbours_Å": {"Ba–Si": 3.39, "Sr–Si": 3.39}, "neighbours": {"Ba": "4 Si at 3.39 Å and 6 Sr at 3.92 Å", "Sr": "4 Si at 3.39 Å and 6 Ba at 3.92 Å", "Si": "4 Ba at 3.39 Å and 4 Sr at 3.39 Å"}, "lowest_mixture_of_other_formulas": [{"formula": "BaSr3Si2", "space_group": "Pmc2_1", "share_of_atoms": 0.667, "formation_energy_eV_per_atom": -0.465, "structure_is_from": "Alexandria"}, {"formula": "Ba2Si", "space_group": "Pnma", "share_of_atoms": 0.333, "formation_energy_eV_per_atom": -0.448, "structure_is_from": "the Materials Project"}], "energy_above_that_mixture_meV_per_atom": 38}, "structure": {"cell": {"a": 7.839}, "sites": [["Ba", "4a", 0, 0, 0], ["Sr", "4b", 0.5, 0.5, 0.5], ["Si", "4c", 0.25, 0.25, 0.25]], "relaxed_in": "r²SCAN", "before_relaxation": {"source": "a calculated one from the Open Quantum Materials Database", "space_group": "F-43m", "cell": {"a": 7.848}, "sites": [["Ba", "4a", 0, 0, 0], ["Sr", "4b", 0.5, 0.5, 0.5], ["Si", "4c", 0.25, 0.25, 0.25]]}}, "notes_on_the_results": {"notes": ["With a gap as narrow as this crystal's, r²SCAN can put the wrong valley lowest, as it does in Ge.", "The crystal lies 54 meV per atom above another structure of this formula, one built by analogy with a form of BaCaSi, in space group Pnma. That structure has a formation energy of −0.475 eV per atom and 36.1 Å³ per atom, and is listed with 12 atoms in its primitive cell. On its own mesh of k-points, that structure's gap is 0.1 eV in r²SCAN (a full calculation, which looks between those k-points, may find it up to 1 eV narrower, or closed).", "No moments survive from a start with parallel spins.", "The band gap is direct, at X.", "In r²SCAN, a gap as narrow as this crystal's is often half the real one, or less."]}, "run_times": {"relaxation_and_ground_state": ["The learned potential PET-MAD, first guess at the structure, which DFT may not use (3 atoms): 13 s on 4 vCPUs (Intel Xeon).", "r²SCAN single point, 3 runs (3 atoms): from 3 s (5×5×5 k-mesh, light settings) to 6 s (4×4×4 k-mesh, spin-polarised) on 4 vCPUs (Intel Xeon), summing to 14 s.", "r²SCAN relaxation, 2 runs (3 atoms): 7 s (7×7×7 k-mesh, 2 steps) and 9 s (6×6×6 k-mesh, 4 steps) on 4 vCPUs (Intel Xeon).", "r²SCAN single point with band energies, 2 runs (3 atoms, 6×6×6 k-mesh): 5 s (bands at 4 k-points) and 8 s (bands at 46 k-points) on 4 vCPUs (Intel Xeon).", "Together these used 3.7 vCPU-minutes."]}}